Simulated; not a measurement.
{"formula": "Rb2NaHoF6", "space_group": "I4/m", "property": "point defect", "of": {"defect": "Mg on Ho's site"}, "method": {"name": "r²SCAN supercell at one k-point, searched from several starting structures in PBEsol, corrected for its size, and set against HSE06's band edges", "program": "VASP 6.6.1, with our DFT code for the band edges and the permittivity, and pydefect 0.10.1 for the correction", "known_error": "Twenty-four acceptors' levels were 0.26 eV from measured ones on average, and mostly too deep; formation energies were 0.5 eV off for Schottky and Frenkel pairs, nearly all in halides, and a like calculation of neutral oxygen vacancies was 0.8 eV off."}, "notes": ["Charges from +3 to −1 were calculated, in a supercell of 60 atoms whose images lie 10.8 Å apart. There, at one mean-value k-point, away from Γ, VASP relaxed 17 defect structures with PBEsol, and then, with r²SCAN, the best at each charge that the defect held. A relaxation stops, often at its first step in the second functional, once it is predicted to gain under 4 meV more in the first or 8 meV in the second, and that gain is counted. One that runs out of steps may have up to 50 meV left. The size correction (after Kumagai and Oba) uses a static permittivity of 8.1 to 9.1 by axis.", "Only the nearest neighbours are listed, so longer bonds may be left out.", "The remaining notes are on the crystal's structure and ground state.", "Ho is calculated as trivalent, with its 4f electrons held in the core, so their moment and levels are left out. Its PAW file is pslibrary's, regenerated with an added f projector that was set by agreement with VASP.", "The gap in r²SCAN is usually too narrow, but the 4f levels that are left out, above all Pr's and Tb's, can really lie inside a wide gap, and make the real one narrower still."], "caution": "Some of these results are doubtful; see the notes after them.", "values": {"stable_charges": null, "transition_levels": null, "formation_energy_with_fermi_level_at_valence_band_top_eV": null, "formation_energy_with_fermi_level_in_mid_gap_eV": null}, "structure": {"cell": {"a": 6.21, "c": 8.842}, "sites": [["Rb", "4d", 0, 0.5, 0.25], ["Na", "2a", 0, 0, 0], ["Ho", "2b", 0, 0, 0.5], ["F", "4e", 0, 0, 0.2569], ["F", "8h", 0.2311, 0.2824, 0]], "relaxed_in": "r²SCAN", "starting_structure": "a calculated one from the Materials Project"}, "ground_state": {"method": "r²SCAN", "program": "our DFT code", "energy_above_hull_meV_per_atom": 0, "magnetic_order_without_4f_moments": "none"}, "notes_on_the_results": {"notes": ["The band edges are HSE06's, by our DFT code, 8.9 eV apart. Aligned by the mean electrostatic potential, HSE06's valence-band top lies 1.04 eV below r²SCAN's, and its conduction-band bottom 0.18 eV above r²SCAN's, whose gap is 7.67 eV with the supercell's settings. The 4f electrons of Ho are held in the core, so any band edge, level or trapping that they would bring is left out. Unless it is said below, a deep level stays put while those edges move, so its depth changes by that edge's shift.", "The defect's levels aren't settled, since at a charge of +1 a run didn't finish or didn't settle.", "The study goes on without counting those runs of the defect, so none of the numbers below is settled. As the Fermi level rises through the gap, the defect's charge goes from 0 to −1. (0/−1) lies 3.28 eV above the valence-band top and 5.61 eV below the conduction-band bottom: its hole traps itself on a pair of F that were 2.85 Å apart. That comes from the closed shell's own orbital, counted from the band edge, which avoids the self-interaction that spreads such a carrier. This level moves with that edge, so HSE06's shift is no part of its depth. A missing state could only deepen the acceptor level.", "At a charge of −1, it has 6 F at 2.02 Å, where Ho had 6 F at 2.15 Å. At a charge of 0 the defect has the trapped hole. It is shared by two F, which close from 2.85 to 2.03 Å and hold 49% of its orbital each.", "Formation energy, not settled: −1.38 eV with the Fermi level in mid-gap (−0.22 eV at the valence-band top and −5.83 eV at the conduction-band bottom), under the conditions of growth that favour the defect most, with chemical potentials, counted from the elements at 0 K, of −9.62 eV for Mg and −15.14 eV for Ho, in equilibrium with F₂ gas at 1000 K and 1 bar, solid NaF from the Materials Project and solid Rb₂MgF₄ from the Materials Project. Where the energy is below zero, the defect would form until it had moved the Fermi level.", "At a charge of 0 the defect can capture an electron from the conduction-band bottom, which frees 5.61 eV. Its luminescence isn't settled, since its levels aren't, so these numbers are only for information. The atoms then move, by 5.9 amu^½ Å in mass-weighted distance, and give 2.82 eV to phonons, so the emission peaks at 2.79 eV. Of that relaxation, 0.71 eV is the correction for the cell's size, mostly for the ions' polarisation beyond it. The motion and its forces are only those within the cell. By the forces that set off that motion, the phonons' mean energy is 48 meV, and so the Huang–Rhys factor is 59. That makes the band 0.87 eV wide at half its height in the cold, and 1.01 eV at 300 K. The two states' parabolas cross 0.69 eV up, which is the classical barrier to capture without light. Any error in HSE06's gap passes into these energies.", "At a charge of +1 at least one starting structure didn't settle, or rearranged the whole cell, and is left out.", "These further numbers aren't settled. A state at a charge of +1 isn't counted, since this method can't put a further, loosely held hole on the same footing as the trapped first one. If it is counted, then by r²SCAN's own states, at +3, +2, +1, 0 and −1, without the trapped one, (+1/0) lies 0.96 eV above the valence-band top."]}, "run_times": {"this_property": ["Our DFT code, r²SCAN single point (10 atoms, 4×4×4 k-mesh): 11 s on 4 vCPUs (Intel Xeon).", "Our DFT code, HSE06 single point with band energies (10 atoms, 3×3×3 k-mesh, bands at 3 k-points): 26 s on 16 vCPUs (Intel Xeon).", "Our DFT code, r²SCAN single point with band energies (10 atoms, 5×5×5 k-mesh, bands at 4 k-points): 11 s on 4 vCPUs (Intel Xeon).", "Our DFT code, r²SCAN DFPT Γ-point phonons, permittivity and Born charges with their ground state (10 atoms, 4×4×4 k-mesh): 1.8 min on 16 vCPUs (AMD EPYC).", "pydefect, finite-size charge corrections, 23 runs: 2 to 3 s each on 4 vCPUs, summing to 60 s.", "Its runs, timed or not, include those on the perfect crystal, and any on an element, but not those behind its hull of competing phases."]}}